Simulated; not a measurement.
{"formula": "Cu3V2O8", "space_group": "P-1", "property": "a calculation that gave no result", "of": {"calculation": "a search for hops in a learned potential", "settings": {"ion": "O", "by": "vacancy"}}, "method": {"name": "a search for hops in a learned potential, for the crystal as relaxed in r²SCAN", "program": "UPET 0.3.1, and the DFT code"}, "notes": ["The remaining notes are on the crystal's structure and ground state.", "r²SCAN can choose the wrong magnetic order, or give one to a crystal that really has none."], "caution": "The crystal's structure or ground state is in some doubt; see the notes after the results.", "structure": {"cell": {"a": 5.079, "b": 5.415, "c": 6.501, "alpha": 69.46, "beta": 87.89, "gamma": 68.81}, "sites": [["Cu", "1a", 0, 0, 0], ["Cu", "2i", 0.2636, 0.1872, 0.329], ["V", "2i", 0.3668, 0.3421, 0.7853], ["O", "2i", 0.1374, 0.6698, 0.6518], ["O", "2i", 0.2282, 0.1975, 0.0325], ["O", "2i", 0.3106, 0.6444, 0.167], ["O", "2i", 0.3796, 0.1396, 0.6222]], "relaxed_in": "r²SCAN", "starting_structure": "a measured one from the Crystallography Open Database"}, "ground_state": {"method": "r²SCAN", "program": "dft", "energy_above_hull_meV_per_atom": 7, "magnetic_order": "antiferromagnetic"}, "notes_on_the_results": {"notes": ["No barrier is given for O by vacancies, since the search in the learned potential failed to reach the saddle of a hop that may decide the barrier. So DFT had no sound path to calculate. The search ran in the learned potential PET-OMat, in a supercell of 104 atoms that repeats every 10.8 Å, with the crystal's lattice held. The vacancy and its saddles were then relaxed again in a cell of 312 atoms (13.7 Å), whose energies are given. The potential has no notion of charge. The vacancy is lowest at O4 (1 atom of V has moved 1.1 Å). It is 0.01 eV higher when split, with one O between two empty sites, O2 and O3, that lie 3.01 Å apart (that O has 2 V at 1.89 to 1.94 Å and 1 Cu at 2.16 Å); 0.33 eV higher at O1; 0.78 eV higher when split, with one O between two empty sites, O2 and O3, that lie 5.36 Å apart (that O has 2 V at 1.84 to 1.89 Å and 2 Cu at 2.52 to 2.78 Å, and 1 atom of V has moved 1.0 Å); and 1.22 eV higher at O2. A plain vacancy at O3 isn't stable. Energies are counted from the vacancy's lowest form. The vacancy's lowest hops are one from O4 to the split form on O2/O3, in which 2 atoms move, but not in step, by 2.84 and 0.90 Å, with its saddle at 1.31 eV; one from O4 to O2, of 2.84 Å, at 1.31 eV; one from O4 to O1, of 2.76 Å, at 1.39 eV; one from O4 to O1, of 3.24 Å, at 1.45 eV; one from the split form on O2/O3 to O1, in which 2 atoms move, but not in step, by 2.77 and 1.15 Å, at 1.46 eV. Of 40 candidate hops, 19 were followed to a saddle. As the potential relaxes them, without DFT, the hops that it followed to a saddle cross the crystal along b at 1.46 eV, which is at best an upper limit. That figure doesn't count as a value. Halfway along, and roughly relaxed by the potential in the smaller cell, 4 hops whose saddles weren't reached lie at 0.77 eV (though its saddle is probably over 1.21), 0.83 eV (though its saddle is probably over 1.17), 1.31 eV and 1.65 eV. The search broke down there, so that is no result. One of their bands had its highest image at 31.56 eV when given up, which is no result either. Every barrier, place, length and energy here, but the perfect crystal's, comes from structures that the learned potential relaxed and DFT didn't. Fixed settings of the search for hops, unless a run says otherwise: BFGS relaxes the defect's forms to 0.015 eV/Å or for 150 steps, whichever comes first. Each hop is first relaxed halfway along, in up to 5 of the roomiest ways past the atoms in between. Only hops that may bear on a barrier, and a few more, get a band, by one of those ways. Another way gets one only if its middle lies below that band's top, so a lower way can be missed. A band starts with 5 to 9 images between its ends, and has springs of 1 eV/Å² and the improved tangent. FIRE moves it to 0.3 eV/Å or for 25 steps, and then, with its top image climbing and looser limits for the others, to 0.04 eV/Å or for 80 steps. A band that passes a resting place is split there. A top image that hasn't settled is then moved on its own, by BFGS. A hop is given up if its ends relax to other places, if over 0.12 eV/Å is left on its top image, or if an atom jumps over 2.2 Å between images. In a larger cell BFGS relaxes each form and saddle to 0.01 eV/Å or for 110 steps, with a saddle kept from moving along its band. Any band still running 120 minutes into the search is stopped, and so is any relaxation at 180 minutes. Within one search, any second potential only recalculates the energies, with no atom moved, and its figures aren't given here.", "The remaining notes are on the crystal's structure and ground state.", "Another structure of this formula, a measured one (COD 9015127) in space group P2_1/c, lies 5 meV per atom below the crystal.", "Without a U, the gap in r²SCAN of a compound with moments on an open d shell can be several times too narrow."]}, "run_times": {"this_calculation": ["The learned potential PET-OMat, relaxations and nudged elastic bands for a vacancy's hops, then single points of the smaller cell in MACE-MPA-0 (103 atoms, at least 19 paths, minima and saddles relaxed again with 311 atoms): 89 min on 16 vCPUs (AMD EPYC)."]}}